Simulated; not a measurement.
{"formula": "NiGeTaO6", "space_group": "P4_2nm", "property": "orbital make-up of the electronic states", "method": {"name": "r²SCAN+U (U = 2.4 eV on Ni), with Löwdin's projections of the states", "program": "our DFT code", "known_error": "In our tests on eleven compounds of Cr to Ni, VASP's U, which acts on other orbitals than our DFT code's, gave the d states 1 to 9 points more of the valence edge, in one made the lowest empty state another band's, and moved the d states' centre up by up to 0.4 eV and the anion's p down by up to 0.6 in the five where those were compared, while another choice of orbitals often changes a share by 10 to 60% of itself."}, "notes": ["Our DFT code projects the states on free atoms' orbitals, made orthogonal by Löwdin's method, and our own script averages over energy, so counts and shares are approximate.", "A shell's centre is the mean energy of the middle 80% of its filled states, over all its element's atoms, and its marks are the means around their 10% and 90% points. Its count includes its share of the bonds, so a formally empty shell has one too.", "What a shell has below the lowest energy that is counted, as in the 2s bands of N, O and F, is left out, so its count can be short.", "Energies are from the valence-band top, and states are counted down to −12 eV, or −17 for Ge 4s. A shell may have gaps between its marks, so its centre is a mean and needn't be a level. Weight in a distant band can pull a mark far out, and the centre too.", "The U lowers the filled states of the shell that it acts on and raises the empty ones, so these figures depend on its size.", "The shares of the highest filled and the lowest empty state are means over any states that are degenerate with them. Those within 0.3 eV can differ, since a flatter band nearby can outweigh that state.", "The rest of the states lies in shells that aren't named, such as most elements' outer s, or in no orbital, as between the atoms. Most metals' empty p shells aren't projected on, so their neighbours' counts and shares take in part of that weight.", "These states are calculated without spin–orbit coupling, which would split Ta 5d.", "The remaining notes are on the crystal's structure and ground state.", "In our tests on oxides, the gap in r²SCAN with a U missed measured ones by 0.5 eV on average, and was about as often too wide as too narrow.", "r²SCAN+U can choose the wrong magnetic order, or give one to a crystal that really has none."], "caution": "The crystal's structure or ground state is in some doubt; see the notes after the results.", "values": {"filled_shells": {"Ni 3d": {"electrons_per_atom": 8.0, "centre_eV": -3.45, "lower_mark_eV": -5.6, "upper_mark_eV": -1.3}, "Ge 4s": {"electrons_per_atom": 0.6, "centre_eV": -8.04, "lower_mark_eV": -8.4, "upper_mark_eV": -4.7}, "Ge 4p": {"electrons_per_atom": 0.9, "centre_eV": -5.2, "lower_mark_eV": -6.6, "upper_mark_eV": -2.6}, "Ta 5d": {"electrons_per_atom": 2.3, "centre_eV": -4.2, "lower_mark_eV": -6.7, "upper_mark_eV": -1.8}, "O 2p": {"electrons_per_atom": 5.0, "centre_eV": -3.05, "lower_mark_eV": -6.2, "upper_mark_eV": -0.8}}, "shares_within_0.3_eV_of_the_valence_band_top_percent": {"O 2p": 79, "Ni 3d": 16, "Ta 5d": 2, "the rest": 3}, "shares_within_0.3_eV_of_the_conduction_band_bottom_percent": {"O 2p": 57, "Ni 3d": 36, "Ta 5d": 2, "Ge 4p": 1, "the rest": 5}, "shares_of_the_highest_filled_state_percent": {"O 2p": 98, "Ni 3d": 1}, "shares_of_the_lowest_empty_state_percent": {"O 2p": 53, "Ni 3d": 38, "Ta 5d": 2, "Ge 4p": 1, "the rest": 6}, "other_spins_edge_below_the_valence_band_top_eV": 0.04, "other_spins_edge_above_the_conduction_band_bottom_eV": 2.0, "top_and_bottom_have_opposite_spins": false}, "structure": {"cell": {"a": 4.573, "c": 8.815}, "sites": [["Ni", "2a", 0, 0, 0], ["Ge", "2a", 0, 0, 0.3324], ["Ta", "2a", 0, 0, 0.6689], ["O", "4c", 0.1914, 0.1914, 0.4928], ["O", "4c", 0.1887, 0.1887, 0.1703], ["O", "4c", 0.2046, 0.2046, 0.8304]], "relaxed_in": "r²SCAN+U (U = 2.4 eV on Ni)", "starting_structure": "a calculated one from the Alexandria database"}, "ground_state": {"method": "r²SCAN+U", "program": "our DFT code", "energy_above_hull_meV_per_atom": 99, "magnetic_order": "ferromagnetic"}, "notes_on_the_results": {"notes": ["The remaining notes are on the crystal's structure and ground state.", "A distortion to a lower symmetry strains the crystal by up to 1.1% and shifts atoms by up to 0.07 Å, which is averaged out in the structure that is given.", "The electrons with a U may settle in several states, and this is the lowest that a search found in this cell."]}, "run_times": {"this_property": ["Our DFT code, r²SCAN+U single point with density of states (36 atoms, 112 k-points, 504-point k-mesh for the density of states, spin-polarised): 19 min on 16 vCPUs (AMD EPYC)."]}}